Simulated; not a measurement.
{"property": "migration barrier of a dopant or an impurity", "host": "BN", "host_structure": "zinc-blende", "guest": "C", "defect": "interstitial C", "charge": 0, "unpaired_electrons": 0, "choice_of_charge": "A rough first look in r²SCAN tried the charges +4, +2, 0 and −2. This one was taken as the lowest of those over part of the gap. It needn't be the stable one at a given Fermi level.", "definition": "The highest point of the lowest path that was found on which the guest can travel without end in at least one direction, counted from the defect's lowest form (a form is a relaxed local minimum), at a fixed charge and spin. As for diffusion in equilibrium, the path needn't pass through that form, though a guest that starts there has to get out of it first. The guest may take a host atom's site while that atom stays beside it (within 3.3 Å for the lowest form, unless the path has a lower one, and about 4.7 Å on the way, or 0.3 Å more in the larger cell). It leaves out the energy to form the defect, and any trapping at others.", "method": "Plane-wave PAW DFT in our DFT code, on the host's r²SCAN lattice, with the supercell fixed and all atoms free. Forms were relaxed from many starts and joined by climbing-image elastic bands, in r²SCAN at 420 eV, in 128 sites with one mean-value k-point. The search then went on from its low forms and hops in 432 sites with the Γ point. In all it took 197 relaxations and 202 bands in r²SCAN. r²SCAN's barrier is from single points on the deciding structures, at 520 eV with one mean-value k-point. HSE06's adds to each of those the change from r²SCAN to HSE06 in the 128-site cell, where both relaxed the forms and the bands. HSE06 had no search of its own. The barrier has no spin polarisation. Single points at 420 eV, with the searches' k-points, then tested the lowest form and the highest saddle against r²SCAN's triplet and, if that lay under 2.5 eV above, against a start with opposite spins. Warnings about magnetism can come from those. There is no zero-point, thermal, spin–orbit or added dispersion term.", "known_errors": "Against measured barriers of interstitials, r²SCAN missed 13 in covalent semiconductors, mostly silicon, by 0.11 eV on average (at worst 0.75 too low); 5 of H, Li and He in TiO₂, SnO₂ and In₂O₃ by 0.42 eV on average (at worst 1.15 too low); and 10 loosely measured ones, most in nitrides, by 0.43 eV on average (at worst 1.15 too low). HSE06 did about as well. None was of a halogen or in HfO₂, ZrO₂ or Al₂O₃, and a measured barrier can include trapping or be along a harder direction. The search can miss a lower form or path. A second one, with other random starts and twice the effort, moved 3 of 97 barriers by over 0.1 eV. VASP, on the same structures, came within 0.02 eV of 18 r²SCAN barriers of closed-shell defects in hosts with a gap, on average, and 0.11 at worst.", "migration_barrier_eV": {"r2SCAN": 1.81, "HSE06": 1.75}, "r2SCAN_barrier_is_for_travel": "in all three dimensions, to within about 0.05 eV", "directions": {"about": "These are r²SCAN's as relaxed, and those by extent count from form A. Directions and planes are in the conventional cell, and stand for their equivalents, which together may span more dimensions than one path does. All but the lowest had a lighter search, and so are upper bounds.", "r2SCAN_barriers_by_extent_of_travel_eV": {"in all three dimensions": 1.79}}, "path": {"about": "Structures and energies here are r²SCAN's as relaxed, before the final single points, and energies count from form A. A letter stands for all of a form's copies by symmetry, and a hop may be taken either way. Up to five of the lowest forms are listed, with those on the path. Other atoms than those named may lie well off their sites.", "forms": {"A": {"r2SCAN_energy_eV": 0.0, "is": "C 0.6 Å from a site of N, with a displaced N atom 1.3 Å from it. Nearest to the guest are 1 N at 1.26 Å and 2 B at 1.48 Å."}, "B": {"r2SCAN_energy_eV": 0.54, "is": "C on a site of N, with a displaced N atom 1.5 Å from it. Nearest to the guest are 1 N at 1.46 Å, 3 B at 1.54 to 1.67 Å and 1 B at 1.96 Å."}, "C": {"r2SCAN_energy_eV": 1.04, "is": "C 0.8 Å from a site of B. Nearest to the guest are 1 B at 1.40 Å, 2 N at 1.46 Å, 1 B at 1.65 Å and 2 B at 2.08 to 2.09 Å."}, "D": {"r2SCAN_energy_eV": 1.4, "is": "C 0.8 Å from a site of B. Nearest to the guest are 2 B at 1.39 to 1.56 Å, 2 N at 1.45 to 1.48 Å and 1 B at 2.09 Å."}, "E": {"r2SCAN_energy_eV": 1.82, "is": "C on a site of N, with a displaced N atom 2.6 Å from it. Nearest to the guest are 4 B at 1.57 to 1.58 Å."}}, "hops": [{"hop": 1, "between": ["D", "A"], "largest_moves": "C by 0.9 Å", "r2SCAN_energies_along_it_eV": [1.4, 1.52, 1.58, 0.66, 0.0]}, {"hop": 2, "between": ["C", "D"], "largest_moves": "B by 0.7 Å", "r2SCAN_energies_along_it_eV": [1.04, 1.24, 1.49, 1.52, 1.4]}, {"hop": 3, "between": ["A", "B"], "largest_moves": "N by 1.0 Å and C by 0.7 Å", "r2SCAN_energies_along_it_eV": [0.0, 0.91, 1.6, 1.81, 0.95, 0.57, 0.54], "is_the_highest": true}, {"hop": 4, "between": ["B", "B"], "largest_moves": "N by 0.5 Å", "r2SCAN_energies_along_it_eV": [0.54, 0.57, 0.61, 0.57, 0.54]}], "a_sequence_of_hops_that_repeats": [1, 2, 2, 1, 3, 4, 3], "at_the_highest_saddle": "Nearest to the guest are 1 N at 1.30 Å and 3 B at 1.54 to 1.61 Å.", "in_HSE06": "Its value is from another path than this one, which comes close in r²SCAN."}, "other_spins_with_energies_over_this_lowest_form": [{"unpaired_electrons": 2, "lowest_form_eV": {"r2SCAN": 0.16, "HSE06": 0.31}, "top_of_its_path_eV": {"r2SCAN": 3.09, "HSE06": 3.24}}], "r2SCAN_as_relaxed_by_sites_in_the_supercell_eV": {"128": 1.78, "432": 1.79, "128, for the larger cell's form and saddle": 1.82}, "structures": {"about": "The cells are the host's r²SCAN ones. The atoms are those within 4.5 Å of the guest, in Å from it, as r²SCAN relaxed them. The saddle needn't lie beside the lowest form.", "space_group": "F-43m (216)", "conventional_cell_ang": [[3.61, 0.0, 0.0], [0.0, 3.61, 0.0], [0.0, 0.0, 3.61]], "supercell_ang": [[0.0, 10.829, 10.829], [10.829, 0.0, 10.829], [10.829, 10.829, 0.0]], "lowest_form": ["C 0.00 0.00 0.00", "N 0.00 -1.26 0.00", "B -1.03 0.52 -0.92", "B 1.03 0.52 0.92", "B 0.99 -1.73 -0.91", "B -0.99 -1.73 0.91", "N 0.00 1.27 -1.84", "N 0.00 1.27 1.84", "N -1.91 1.31 0.01", "N 1.91 1.31 -0.01", "B 0.93 2.16 -0.91", "B -0.93 2.16 0.91", "N 1.79 -0.63 -1.76", "N -1.79 -0.63 1.76", "N -1.80 -0.59 -1.77", "N 1.80 -0.59 1.77", "B 0.89 0.29 -2.69", "B -0.89 0.29 2.69", "B -2.73 0.31 0.89", "B 2.73 0.31 -0.89", "N 0.00 3.03 0.00", "N 0.02 -2.51 -1.85", "N -0.02 -2.51 1.85", "N -1.90 -2.53 0.00", "N 1.90 -2.53 0.00", "B -0.89 -1.52 -2.68", "B 0.89 -1.52 2.68", "B -2.72 -1.53 -0.89", "B 2.72 -1.53 0.89", "B -0.91 2.14 -2.73", "B 0.91 2.14 2.73", "B -0.92 -3.38 -0.92", "B 0.92 -3.38 0.92", "B -2.76 2.16 -0.90", "B 2.76 2.16 0.90", "N 0.00 -0.61 -3.59", "N 0.00 -0.61 3.59", "N -3.62 -0.61 0.00", "N 3.62 -0.61 0.00", "B -2.71 0.29 -2.70", "B 2.71 0.29 2.70", "N -1.82 3.03 -1.81", "N 1.82 3.03 1.81", "N 1.82 3.03 -1.81", "N -1.82 3.03 1.82", "B 2.71 -1.52 -2.70", "B -2.71 -1.52 2.70", "B -0.91 3.92 -0.91", "B 0.91 3.92 0.91", "N 1.80 1.19 -3.59", "N -1.80 1.19 3.60", "N -1.81 1.20 -3.60", "N 1.81 1.20 3.60", "N -3.62 1.20 1.81", "N 3.62 1.20 -1.81", "N -3.62 1.21 -1.81", "N 3.62 1.21 1.81", "N 0.00 -4.25 0.00", "B 2.71 2.10 -2.71", "B -2.71 2.10 2.71", "B 0.91 -3.37 -2.73", "B -0.91 -3.37 2.73", "B -2.76 -3.38 0.90", "B 2.76 -3.38 -0.90"], "highest_saddle": ["C 0.00 0.00 0.00", "N -0.53 0.52 -1.08", "B -1.05 -0.73 0.86", "B 0.89 -0.80 -0.99", "B 0.78 1.16 0.81", "B -1.17 1.66 -1.19", "N -0.13 -1.60 1.73", "N 1.69 0.25 1.70", "N 1.77 -1.64 -0.11", "N -1.95 -1.57 -0.11", "N -0.11 -1.61 -1.93", "N 1.70 0.25 -1.92", "N -1.95 0.26 1.68", "N 1.65 2.08 -0.14", "N -0.15 2.08 1.68", "B 0.79 -2.48 0.80", "B 0.77 -0.65 2.60", "B 2.60 -0.66 0.79", "B -1.03 -2.46 -1.02", "N -2.05 0.20 -1.98", "N -2.00 2.19 -0.13", "B 2.57 1.16 -1.03", "B -1.04 1.17 2.58", "B -1.02 -0.66 -2.82", "N -0.15 2.31 -2.04", "B -2.87 -0.66 -1.01", "B 0.75 1.17 -2.81", "B -2.84 1.17 0.77", "B -1.04 3.03 0.79", "B 0.77 3.05 -1.04", "N -0.13 -3.36 -0.11", "N 3.48 0.26 -0.12", "N -0.14 0.27 3.48", "N -0.15 0.28 -3.72", "B -1.03 -2.47 2.61", "B 2.62 -2.49 -1.02", "N -3.75 0.27 -0.12", "B 2.58 1.16 2.59", "B 0.77 -2.47 -2.83", "B -2.85 -2.46 0.78", "B 2.58 -0.64 -2.83", "B -2.85 -0.63 2.59", "N -0.14 3.92 -0.12", "B 2.56 2.98 0.77", "B 0.76 2.98 2.58", "N 1.69 -3.37 1.70", "N 1.68 -1.54 3.49", "N 3.49 -1.55 1.69", "B -2.87 1.21 -2.85", "N -1.94 -3.35 1.69", "N 1.69 -3.37 -1.93", "N 3.49 -1.55 -1.93", "N -1.94 -1.54 3.49", "N -1.94 -3.36 -1.93", "B -2.90 3.06 -1.04", "N 1.67 -1.54 -3.73", "N 3.47 2.07 1.68", "N 1.67 2.07 3.48", "B -1.05 3.10 -2.91", "N -3.75 -1.54 1.68", "B 2.58 -2.45 2.59", "B 0.78 -4.26 -1.02", "B -1.04 -4.25 0.78", "N 3.47 2.08 -1.93", "N -1.94 -1.55 -3.74", "N -1.94 2.08 3.48", "N -3.76 -1.55 -1.93"]}, "warnings_in_any_run_including_those_set_aside": {"cutoff_below_recommended": "The cutoff of 420 eV is below the recommended 500 eV.", "neb_end_point": "The last end point is at least 0.240 eV higher than another geometry on the same side of the energy maximum, so the barrier from this end point is underestimated.", "changed_spin": "The magnetic moment of an atom or the cell changed by 0.2 Bohr magnetons between two SCF runs.", "lost_moment": "An atom or the cell lost its initial magnetic moment.", "neb_electronic_states": "The barrier may be based on energies from two different electronic states."}, "run_times": ["a first look at one charge, with several r²SCAN relaxations side by side, in our DFT code (129 atoms): 140 s on 16 vCPUs (AMD EPYC).", "a stretch of the search, which is many r²SCAN relaxations and elastic bands, in our DFT code, 8 runs (129 to 433 atoms): 2,629 to 7,561 s each on 16 vCPUs (AMD EPYC, Intel Xeon).", "r²SCAN single point, in our DFT code, 6 runs (129 atoms): 9 to 17 s each on 16 vCPUs (AMD EPYC).", "r²SCAN single point, at the higher cutoff and on the finer mesh, in our DFT code, 6 runs (433 atoms): 57 to 128 s each on 16 vCPUs (AMD EPYC).", "relaxations in r²SCAN and then in HSE06, in our DFT code, 2 runs (129 atoms): 64 to 118 s each on 16 vCPUs (AMD EPYC).", "elastic bands in r²SCAN and then in HSE06, with their ends' relaxations, in our DFT code, 4 runs (129 atoms): 443 to 831 s each on 16 vCPUs (AMD EPYC).", "HSE06 single point, in our DFT code, 2 runs (129 atoms): 78 to 102 s each on 16 vCPUs (AMD EPYC).", "r²SCAN single points that test a closed shell against spin-polarised states, in our DFT code (433 atoms): 315 s on 16 vCPUs (AMD EPYC).", "r²SCAN and HSE06 single points that test a closed shell against spin-polarised states, in our DFT code, 2 runs (129 atoms): 218 to 274 s each on 16 vCPUs (AMD EPYC)."]}